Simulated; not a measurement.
{"material": "amorphous SiO₂/largely crystalline HfO₂ with an oxide layer of 75% Y and 25% W", "family": "dipole layers between amorphous silica and largely crystalline hafnia", "design": {"dopant": "Y", "codopant": "W", "share": 25}, "added_cations_1e14_per_cm2": {"W": 1.81, "Y": 5.44}, "method": "Learned potentials made this structure. NEP89 quenched the two films, and PET-MAD relaxed them, and then, with every mass set to 25 u, melted the middle of the stack at 5000 K, held it at 3200 K for 4.5 ps, cooled it to 1400 K in 9 ps and then to 100 K, and relaxed it. r²SCAN at 500 eV (PAW, Γ point, dipole correction) then relaxed it for up to 12 steps, towards 0.12 eV/Å. Atoms tagged 0 stayed where the potentials put them, and those tagged 2 moved as one body. The undoped stacks' and crystalline oxides' values were calculated beforehand in the DFT code, with the same PAW files. A threshold shift is the vacuum step of a blank, which is the same stack with a layer of HfO₂, less this stack's.", "check_against_measurements": "This method missed its check: for six elements, differences between mean shifts were 0.32 V off, where 0.25 was allowed and predicting no change gives 0.44. That supports a large change's direction, and not its size. The other quantities are unchecked. No measured shift was compared for W. Measured with Y alone, in other stacks: −0.14 V for 0.1 nm of its oxide, and −0.22 V for 0.7 nm (Zheng et al., IEEE Transactions on Electron Devices, 2022).", "limits": "There is no silicon channel, gate metal or fixed charge, and the layer was put at the interface by hand. The potentials have no explicit long-range electrostatics. PET-MAD's energies favour large dipoles more than r²SCAN's do, so it probably exaggerates differences between layers. The slab's free faces can set its gap. The melt's height is fixed by an assumed volume for each oxide, which the added thickness mostly repeats.", "note": "This is one small glass. Its step scatters from glass to glass by 0.6 to 1.2 V, depending on the layer, so only the mean of many is a prediction. A state's shares are as the DFT code divides it among the atoms, and another division would give other shares.", "zero_of_the_shifts": "The blank only adds HfO₂ to HfO₂, which should shift nothing, yet its vacuum step lies 0.26 ± 0.05 V from that of the stack with no layer, for an unknown cause. So the zero of these shifts is unsure by about that much, and those from the blank were mostly more negative than the measured ones.", "threshold_shift_of_all_cells_V": {"mean": -0.401, "standard_error": 0.072, "cells": 128, "mean_from_the_stack_with_no_layer": -0.137}, "r2SCAN": {"vacuum_step_hafnia_less_silica_eV": -2.586, "slab_gap_eV": 3.429, "highest_filled_state_shares": {"O": 0.94, "Si": 0.03, "Hf": 0.0, "W": 0.0, "Y": 0.03}, "lowest_empty_state_shares": {"O": 0.38, "Si": 0.01, "Hf": 0.05, "W": 0.53, "Y": 0.03}, "threshold_shift_V": 0.81, "largest_force_left_eV_per_angstrom": 0.1, "dopants": {"W": {"effective_coordination_number": 4.18, "oxygen_bond_angstrom": 1.809, "share_of_its_oxygens_on_Si": 0.11, "share_of_its_oxygens_on_Hf": 0.33}, "Y": {"effective_coordination_number": 5.55, "oxygen_bond_angstrom": 2.282, "share_of_its_oxygens_on_Si": 0.46, "share_of_its_oxygens_on_Hf": 0.46}}, "Si_O_Si_bridges": 41, "oxygens_on_one_Si": 14, "O_O_bonds": 0}, "structure_from_the_learned_potentials": {"cell_angstrom": [10.5, 10.5, 30.0], "elements": "O O Si O Si Si Si O O O O Si O O O O O O O Si O Si O Si O Si Si O O Si O Si O O O O O Si O O Si O Si Si O O Si O O O O Si Si O O O Si O Si O O O O O O O O Si O Si Si O O O O O Hf O O Hf Hf Hf O O Hf O O O O O Hf O O Hf Hf Hf Hf O O O O O Hf O Hf O O O Hf O O O O O O O Hf Hf Hf Hf Hf O Hf Hf O O O O O O Hf O O Hf O O O Hf O O Hf O O O O O O O W O Y O Y Y O O O O O W Y Y O O O O Y", "tags": "10101110010010010110101010010010010000111011101000000100111001110110001011212111111121122221121212111121122121122222111111212111111121111221111111111111111111111111111", "positions_angstrom": [[3.882, 1.469, 10.041], [4.858, 1.587, 7.653], [4.934, 6.855, 9.562], [4.294, 5.002, 6.732], [0.664, 3.504, 11.319], [3.334, 2.225, 11.368], [3.391, 6.06, 17.292], [9.667, 4.363, 6.136], [8.791, 8.791, 8.279], [1.212, 4.999, 11.386], [9.619, 6.216, 7.799], [8.195, 3.984, 6.757], [4.203, 5.848, 10.58], [8.882, 0.385, 5.185], [7.023, 5.058, 6.401], [10.099, 3.247, 10.134], [2.601, 3.229, 5.92], [3.179, 0.443, 16.232], [7.673, 2.431, 10.632], [2.325, 1.642, 6.021], [3.072, 5.648, 15.729], [7.65, 1.052, 6.031], [9.105, 10.248, 15.176], [9.894, 7.629, 8.536], [1.536, 10.25, 14.133], [5.708, 5.776, 6.988], [1.197, 8.036, 6.26], [9.115, 6.29, 12.612], [0.794, 8.129, 7.857], [0.125, 5.529, 6.706], [5.408, 8.123, 10.482], [8.999, 10.402, 8.285], [2.305, 1.253, 7.624], [5.891, 5.391, 12.605], [0.942, 1.291, 5.278], [7.701, 0.554, 7.583], [5.988, 5.991, 8.576], [3.509, 1.893, 8.531], [6.838, 10.304, 10.951], [7.807, 7.713, 10.865], [4.426, 5.165, 12.027], [0.524, 9.231, 5.407], [6.654, 8.725, 11.327], [1.44, 8.691, 14.524], [0.061, 3.226, 12.805], [8.339, 3.732, 8.354], [3.764, 6.61, 14.593], [3.242, 3.494, 8.54], [4.696, 9.592, 7.097], [5.389, 7.23, 6.327], [7.774, 2.646, 5.978], [4.857, 0.524, 6.396], [4.173, 8.086, 7.004], [8.273, 5.117, 10.504], [3.883, 7.493, 8.498], [3.593, 0.827, 5.412], [8.553, 3.633, 9.932], [5.287, 6.959, 14.992], [8.886, 6.53, 11.017], [1.544, 5.079, 7.366], [6.196, 0.616, 5.497], [1.773, 2.352, 11.051], [4.024, 3.605, 11.829], [10.07, 7.172, 10.092], [0.556, 6.672, 5.639], [9.121, 0.396, 9.836], [3.404, 5.897, 13.18], [10.387, 0.167, 5.765], [2.803, 8.039, 6.144], [2.924, 4.26, 7.135], [8.085, 0.885, 11.022], [10.269, 0.291, 7.375], [7.319, 2.754, 20.259], [8.374, 1.073, 22.04], [6.01, 4.552, 22.992], [0.884, 7.657, 13.489], [1.736, 6.298, 23.968], [5.004, 6.29, 21.478], [2.709, 1.037, 20.272], [1.862, 6.269, 20.096], [9.924, 6.87, 16.753], [3.19, 0.981, 18.209], [7.024, 1.702, 15.934], [8.413, 8.223, 21.955], [9.421, 1.049, 23.746], [7.195, 10.068, 20.288], [9.996, 10.034, 20.261], [6.009, 1.051, 22.999], [8.207, 2.799, 24.093], [3.065, 8.05, 23.93], [6.898, 6.304, 22.373], [4.212, 7.46, 17.301], [0.237, 5.381, 15.684], [1.736, 9.795, 23.972], [4.004, 8.049, 22.076], [6.899, 2.8, 22.374], [1.528, 3.022, 20.212], [8.205, 6.294, 24.089], [7.913, 6.206, 20.621], [6.933, 4.588, 15.764], [1.557, 10.145, 18.337], [0.426, 7.66, 20.299], [9.423, 4.55, 23.733], [4.954, 2.849, 21.369], [5.223, 3.738, 19.305], [3.061, 1.047, 23.919], [10.484, 2.792, 23.03], [8.198, 6.91, 15.868], [6.899, 9.801, 22.377], [8.472, 4.298, 21.963], [2.547, 6.231, 22.109], [8.204, 9.795, 24.099], [10.483, 6.297, 23.033], [10.483, 9.795, 23.041], [6.008, 8.051, 23.0], [0.696, 4.545, 24.806], [4.019, 4.592, 22.173], [3.944, 1.024, 22.073], [10.094, 10.178, 16.898], [8.701, 4.447, 19.778], [6.671, 9.787, 18.285], [0.226, 1.449, 16.391], [9.421, 8.05, 23.742], [8.897, 7.848, 19.837], [3.063, 4.551, 23.918], [2.968, 8.047, 20.256], [10.108, 2.482, 19.961], [2.435, 9.808, 22.101], [9.55, 8.532, 18.003], [8.379, 0.439, 18.056], [4.436, 9.218, 16.149], [4.894, 9.81, 21.577], [0.696, 1.05, 24.815], [8.719, 1.047, 19.998], [4.875, 2.118, 18.404], [4.821, 10.385, 14.492], [0.507, 4.776, 20.305], [1.735, 2.796, 23.966], [0.694, 8.044, 24.813], [4.664, 9.986, 18.114], [1.433, 9.525, 20.216], [3.269, 4.482, 20.193], [1.965, 2.427, 14.748], [2.492, 2.85, 22.098], [3.045, 8.129, 14.828], [1.985, 6.078, 18.079], [0.651, 8.509, 15.987], [4.502, 5.023, 17.848], [3.482, 1.371, 14.493], [6.687, 8.613, 12.97], [0.87, 3.441, 16.51], [8.574, 0.795, 12.584], [0.598, 5.562, 13.339], [7.188, 6.535, 13.81], [2.057, 2.759, 18.286], [9.209, 3.109, 14.943], [8.958, 3.456, 17.676], [9.336, 6.068, 18.549], [6.428, 9.262, 16.297], [7.956, 3.187, 16.168], [7.119, 10.404, 14.323], [6.42, 6.374, 17.234], [7.042, 7.922, 18.714], [6.869, 4.73, 18.735], [3.504, 1.222, 12.637], [4.609, 2.589, 14.828], [10.411, 1.307, 13.959]]}, "structure_after_r2SCAN": {"cell_angstrom": [10.5, 10.5, 30.0], "elements": "O O Si O Si Si Si O O O O Si O O O O O O O Si O Si O Si O Si Si O O Si O Si O O O O O Si O O Si O Si Si O O Si O O O O Si Si O O O Si O Si O O O O O O O O Si O Si Si O O O O O Hf O O Hf Hf Hf O O Hf O O O O O Hf O O Hf Hf Hf Hf O O O O O Hf O Hf O O O Hf O O O O O O O Hf Hf Hf Hf Hf O Hf Hf O O O O O O Hf O O Hf O O O Hf O O Hf O O O O O O O W O Y O Y Y O O O O O W Y Y O O O O Y", "tags": "10101110010010010110101010010010010000111011101000000100111001110110001011212111111121122221121212111121122121122222111111212111111121111221111111111111111111111111111", "positions_angstrom": [[3.877, 1.447, 10.03], [4.858, 1.587, 7.653], [4.929, 6.844, 9.548], [4.294, 5.002, 6.732], [0.659, 3.472, 11.284], [3.333, 2.199, 11.348], [3.38, 6.105, 17.195], [9.667, 4.363, 6.136], [8.791, 8.791, 8.279], [1.223, 4.96, 11.305], [9.619, 6.216, 7.799], [8.195, 3.984, 6.757], [4.185, 5.818, 10.534], [8.882, 0.385, 5.185], [7.023, 5.058, 6.401], [10.097, 3.168, 10.112], [2.601, 3.229, 5.92], [3.173, 0.479, 16.143], [7.653, 2.406, 10.604], [2.325, 1.642, 6.021], [3.045, 5.69, 15.64], [7.65, 1.052, 6.031], [9.133, 10.252, 15.093], [9.894, 7.629, 8.536], [1.555, 10.26, 14.047], [5.708, 5.776, 6.988], [1.197, 8.036, 6.26], [9.163, 6.284, 12.59], [0.794, 8.129, 7.857], [0.125, 5.529, 6.706], [5.395, 8.094, 10.496], [8.999, 10.402, 8.285], [2.305, 1.253, 7.624], [5.895, 5.357, 12.539], [0.942, 1.291, 5.278], [7.701, 0.554, 7.583], [5.988, 5.991, 8.576], [3.509, 1.893, 8.531], [6.848, 10.264, 10.95], [7.791, 7.652, 10.847], [4.429, 5.137, 11.97], [0.524, 9.231, 5.407], [6.657, 8.683, 11.316], [1.474, 8.701, 14.411], [0.041, 3.256, 12.773], [8.339, 3.732, 8.354], [3.786, 6.62, 14.504], [3.242, 3.494, 8.54], [4.696, 9.592, 7.097], [5.389, 7.23, 6.327], [7.774, 2.646, 5.978], [4.857, 0.524, 6.396], [4.173, 8.086, 7.004], [8.32, 5.077, 10.519], [3.883, 7.493, 8.498], [3.593, 0.827, 5.412], [8.56, 3.597, 9.92], [5.31, 6.921, 14.92], [8.909, 6.507, 10.996], [1.544, 5.079, 7.366], [6.196, 0.616, 5.497], [1.759, 2.294, 11.102], [4.016, 3.581, 11.805], [10.082, 7.182, 10.092], [0.556, 6.672, 5.639], [9.133, 0.381, 9.837], [3.408, 5.888, 13.108], [10.387, 0.167, 5.765], [2.803, 8.039, 6.144], [2.924, 4.26, 7.135], [8.077, 0.866, 10.994], [10.269, 0.291, 7.375], [7.281, 2.803, 20.15], [8.343, 1.118, 21.926], [5.972, 4.598, 22.872], [0.933, 7.673, 13.366], [1.698, 6.344, 23.849], [4.972, 6.334, 21.355], [2.692, 1.074, 20.16], [1.835, 6.305, 19.991], [9.944, 6.89, 16.647], [3.172, 1.017, 18.102], [7.03, 1.708, 15.864], [8.37, 8.263, 21.833], [9.383, 1.095, 23.626], [7.126, 10.166, 20.185], [9.97, 10.074, 20.156], [5.971, 1.097, 22.879], [8.169, 2.845, 23.973], [3.027, 8.095, 23.81], [6.86, 6.35, 22.254], [4.208, 7.498, 17.209], [0.222, 5.393, 15.581], [1.698, 9.841, 23.852], [3.968, 8.095, 21.958], [6.861, 2.846, 22.254], [1.509, 3.056, 20.088], [8.167, 6.339, 23.969], [7.88, 6.229, 20.514], [6.986, 4.626, 15.642], [1.561, 10.158, 18.237], [0.411, 7.695, 20.225], [9.384, 4.596, 23.614], [4.917, 2.894, 21.256], [5.217, 3.78, 19.188], [3.023, 1.093, 23.8], [10.446, 2.837, 22.91], [8.214, 6.96, 15.792], [6.861, 9.847, 22.257], [8.442, 4.338, 21.855], [2.516, 6.276, 22.002], [8.166, 9.841, 23.979], [10.445, 6.343, 22.913], [10.445, 9.841, 22.922], [5.97, 8.097, 22.88], [0.658, 4.59, 24.686], [3.982, 4.639, 22.057], [3.91, 1.071, 21.961], [10.123, 10.184, 16.799], [8.691, 4.478, 19.652], [6.664, 9.831, 18.179], [0.274, 1.442, 16.31], [9.383, 8.095, 23.622], [8.896, 7.853, 19.718], [3.025, 4.597, 23.798], [2.945, 8.081, 20.144], [10.099, 2.505, 19.889], [2.398, 9.852, 21.988], [9.597, 8.541, 17.915], [8.394, 0.444, 17.956], [4.435, 9.256, 16.064], [4.852, 9.856, 21.475], [0.657, 1.096, 24.696], [8.699, 1.085, 19.881], [4.855, 2.171, 18.292], [4.859, 10.419, 14.442], [0.483, 4.81, 20.183], [1.696, 2.842, 23.847], [0.656, 8.09, 24.694], [4.659, 10.04, 18.018], [1.406, 9.557, 20.111], [3.23, 4.533, 20.087], [1.996, 2.45, 14.638], [2.453, 2.889, 21.986], [3.085, 8.15, 14.718], [1.968, 6.146, 17.977], [0.679, 8.509, 15.872], [4.475, 5.055, 17.751], [3.526, 1.406, 14.429], [6.715, 8.562, 12.956], [0.883, 3.449, 16.363], [8.58, 0.79, 12.55], [0.666, 5.576, 13.251], [7.225, 6.449, 13.753], [2.035, 2.792, 18.17], [9.253, 3.084, 14.914], [8.934, 3.452, 17.624], [9.328, 6.094, 18.447], [6.424, 9.245, 16.224], [7.961, 3.194, 16.091], [7.152, 10.375, 14.242], [6.425, 6.431, 17.12], [7.055, 7.976, 18.619], [6.854, 4.772, 18.603], [3.563, 1.184, 12.593], [4.64, 2.64, 14.763], [10.43, 1.305, 13.865]]}, "run_times": ["melt and quench of 2 cells with the learned potential PET-MAD, 64 runs (167 atoms): 2,083 to 6,681 s each on 4 vCPUs (AMD EPYC, Intel Xeon).", "r²SCAN relaxation, 128 runs (167 atoms): 107 to 625 s each on 16 vCPUs (AMD EPYC, Intel Xeon).", "HSE06 single point, 4 runs (167 atoms): 434 to 575 s each on 16 vCPUs (AMD EPYC)."]}